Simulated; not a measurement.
{"formula": "RhCuZn6", "space_group": "Pmm2", "property": "orbital make-up of the electronic states", "method": {"name": "r²SCAN, with Löwdin's projections of the states", "program": "our DFT code", "known_error": "In our tests on 61 crystals, our DFT code and VASP agreed within 0.05 eV on a centre and 1 point on a share nine times in ten, but another choice of orbitals often changes a share by 10 to 60% of itself, and typically moves a centre by 0.1 eV, or by 0.3 for an early metal's d and 0.7 for a metal's p."}, "notes": ["Our DFT code projects the states on free atoms' orbitals, made orthogonal by Löwdin's method, and our own script averages over energy, so counts and shares are approximate.", "A shell's centre is the mean energy of the middle 80% of its filled states, over all its element's atoms, and its marks are the means around their 10% and 90% points. Its count includes its share of the bonds, so a formally empty shell has one too.", "In our tests against measurement (in arXiv:1505.05245 and arXiv:2007.11150), r²SCAN put the d states of Zn and Cd 1.6 to 3.2 eV too high.", "Energies are from the Fermi level, and states are counted down to −12 eV, or −17 for Zn 3d. A shell may have gaps between its marks, so its centre is a mean and needn't be a level. Weight in a distant band can pull a mark far out, and the centre too.", "Densities of states are of both spins, and are converged to about 5%, except beside narrow peaks and in dips. Those at the Fermi level are averaged over about 0.1 eV, so beside a steep edge they take in its tail."], "caution": "Some of these results are doubtful; see the notes after them.", "structure": {"cell": {"a": 4.262, "b": 5.283, "c": 4.738}, "sites": [["Rh", "1a", 0, 0, 0], ["Cu", "1d", 0.5, 0.5, 0.326], ["Zn", "1b", 0, 0.5, 0.0205], ["Zn", "1c", 0.5, 0, 0.3201], ["Zn", "2g", 0, 0.2476, 0.5035], ["Zn", "2h", 0.5, 0.2535, 0.8294]], "relaxed_in": "r²SCAN", "starting_structure": "a calculated one from the Open Quantum Materials Database"}, "values": {"filled_shells": {"Rh 4d": {"electrons_per_atom": 8.9, "centre_eV": -2.48, "lower_mark_eV": -5.1, "upper_mark_eV": -1.0}, "Cu 3d": {"electrons_per_atom": 9.8, "centre_eV": -3.47, "lower_mark_eV": -4.5, "upper_mark_eV": -2.7}, "Zn 3d": {"electrons_per_atom": 10.0, "centre_eV": -7.74, "lower_mark_eV": -8.4, "upper_mark_eV": -7.1}}, "states_at_the_fermi_level_per_eV_per_atom": 0.27, "mean_states_per_eV_per_atom_in_ranges_from_the_fermi_level": {"−1.5 to 0 eV": 0.36, "−0.3 to 0 eV": 0.28, "0 to 0.3 eV": 0.28, "0 to 1.5 eV": 0.25}, "shares_at_the_fermi_level_percent": {"Rh 4d": 22, "Cu 3d": 3, "Zn 3d": 2, "the rest": 72}, "states_at_the_fermi_level_per_eV_per_atom_of_its_element": {"Rh 4d": 0.49, "Cu 3d": 0.069, "Zn 3d": 0.007}}, "ground_state": {"method": "r²SCAN", "program": "our DFT code", "energy_above_hull_meV_per_atom": 32, "magnetic_order": "none"}, "notes_on_the_results": {"notes": ["Within 1.5 eV of the Fermi level the density of states, per eV and atom and averaged over about 0.1 eV, is highest (0.46) at −1.20 eV. Within 1.5 eV of the Fermi level it is lowest (0.23) at the upper end of that range.", "The rest of the states lies in shells that aren't named, such as most elements' outer s, or in no orbital, as between the atoms. At the Fermi level it is so large that the named shells are a poor description. Most metals' empty p shells aren't projected on, so their neighbours' counts and shares take in part of that weight."]}, "run_times": {"this_property": ["Our DFT code, r²SCAN single point with density of states (8 atoms, 448 k-points, 2,912-point k-mesh for the density of states): 32 s on 16 vCPUs (AMD EPYC)."]}}